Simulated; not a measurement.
{"formula": "Gd3Ni2Rh2Si4", "space_group": "Immm", "property": "electric field gradients and quadrupole couplings", "method": {"name": "r²SCAN", "program": "our DFT code", "known_error": "In our tests on 74 crystals, none a known magnet or with a U, 83 quadrupole couplings lay typically 10% from the measured ones, but small ones can be far off, and in four salts with nearly degenerate d orbitals Fe's Mössbauer splittings were mostly 1.6 to 3 times too large."}, "notes": ["The gradients are for atoms at rest. Vzz is the tensor's principal value of largest size. A coupling is the size of eQVzz/h, for the isotope's tabulated quadrupole moment Q (Stone, IAEA, INDC(NDS)-0833, 2021). A site's number counts its element's sites in the structure's order.", "Spin–orbit coupling is left out, which can move the gradients at and beside Gd. In our tests it moved some heavy elements' by next to nothing, and Bi's in Bi₂Se₃ by over half.", "The gradient at Ni is less sure than the known error says. In our repeats of gradients over 0.3 × 10²¹ V/m² that passed our other checks, our DFT code's and VASP's sizes differed by over a quarter at 17 of 48 sites of Ni and 12 of 44 of Ir, against 4% of all others.", "The gradient at Gd1 and Gd2 is less sure than the known error says: in our tests on three metals, Gd's was 0.4 to 1.6 times the measured one.", "The gradients are those of the magnetic state, whose order, uneven filling of the orbitals or slight distortion can give a site a gradient or an asymmetry that the structure's symmetry forbids. Where it makes a site's atoms differ, the largest is given. An NQR line leaves out the hyperfine field of that order, which would split it.", "The remaining notes are on the crystal's structure and ground state.", "r²SCAN can choose the wrong magnetic order in a metal."], "caution": "Some of these results are doubtful; see the notes after them.", "values": {"sites": {"Gd1": {"Vzz_1e21_V_per_m2": 3.02, "asymmetry": 0.25, "Vzz_axis": "along a", "isotope": "155Gd", "quadrupole_coupling_size_MHz": 92.8, "highest_NQR_line_MHz": 46.9}, "Gd2": {"Vzz_1e21_V_per_m2": 4.5, "asymmetry": 0.42, "Vzz_axis": "along a", "isotope": "155Gd", "quadrupole_coupling_size_MHz": 138, "highest_NQR_line_MHz": 71.1}, "Ni": {"Vzz_1e21_V_per_m2": 4.9, "asymmetry": 0.76, "isotope": "61Ni", "quadrupole_coupling_size_MHz": 19.2, "highest_NQR_line_MHz": 10.5}, "Rh": {"Vzz_1e21_V_per_m2": 4.11, "asymmetry": 0.02}, "Si1": {"Vzz_1e21_V_per_m2": -2.25, "asymmetry": 0.57}, "Si2": {"Vzz_1e21_V_per_m2": -1.84, "asymmetry": 0.19}}}, "structure": {"cell": {"a": 4.05, "b": 4.044, "c": 23.465}, "sites": [["Gd", "2a", 0, 0, 0], ["Gd", "4j", 0.5, 0, 0.144], ["Ni", "4j", 0.5, 0, 0.4027], ["Rh", "4i", 0, 0, 0.2493], ["Si", "4i", 0, 0, 0.4489], ["Si", "4j", 0.5, 0, 0.3052]], "relaxed_in": "r²SCAN", "starting_structure": "a guess, made by putting other elements into another crystal's structure, and relaxing or resizing it with learned potentials"}, "ground_state": {"method": "r²SCAN", "program": "our DFT code", "energy_above_hull_meV_per_atom": 0, "magnetic_order": "antiferromagnetic"}, "notes_on_the_results": {"notes": ["At Ni, Rh, Si1 and Si2, a coarser mesh of k-points may change the gradient by up to a quarter, or by 0.04 × 10²¹ V/m² where it is small."]}, "run_times": {"this_property": ["Our DFT code, r²SCAN single point with electric field gradients, 2 runs (22 atoms, spin-polarised): 2.1 min (240 k-points) and 3.5 min (560 k-points) on 16 vCPUs (Intel Xeon)."]}}